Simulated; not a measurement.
{"formula": "Li2SrGeSe4", "space_group": "I-42m", "property": "relaxed structure and formation energy", "method": {"name": "r²SCAN", "program": "dft", "known_error": "On compounds other than oxides and halides in our tests, it missed measured formation enthalpies by 0.06 eV per atom and volumes by 1.6% on average. Its competing phases and elements may have used any of our builds. Put on one zero, their energies agreed within 0.13 meV per atom in nine of ten, but about one magnetic run in fifty ended in another state."}, "notes": ["A learned potential took the relaxation's first steps, and DFT finished it. No distortion of lower symmetry was looked for, except any that an order of spins or orbitals brings, so the crystal may be unstable against one.", "The hull is built from a list of measured and predicted phases of these elements, in the same method. Most of those were relaxed by a learned potential and then loosely by DFT, which in a few left the potential's cell as it was.", "Our list of phases has no other structure of this formula, so none was compared.", "The gap in r²SCAN is typically 20 to 30% too narrow, by our tests."], "structure": {"cell": {"a": 6.917, "c": 8.12}, "sites": [["Li", "4d", 0, 0.5, 0.25], ["Sr", "2a", 0, 0, 0], ["Ge", "2b", 0, 0, 0.5], ["Se", "8i", 0.1976, 0.1976, 0.334]], "relaxed_in": "r²SCAN", "before_relaxation": {"source": "a calculated one, made by putting other elements into a structure from the Materials Project or the Crystallography Open Database and relaxing it with the learned potential PET-OMat", "space_group": "I-42m", "cell": {"a": 6.952, "c": 8.211}, "sites": [["Li", "4d", 0, 0.5, 0.25], ["Sr", "2a", 0, 0, 0], ["Ge", "2b", 0, 0, 0.5], ["Se", "8i", 0.1984, 0.1984, 0.3324]]}}, "values": {"formation_energy_eV_per_atom": -1.306, "energy_above_hull_meV_per_atom": 0, "cohesive_energy_eV_per_atom": 3.67, "band_gap_eV": 1.69, "gap_is_direct": true, "least_direct_gap_eV": 1.69, "density_g_per_cm3": 4.19, "volume_Å3_per_atom": 24.28, "magnetic_order": "none", "dimensions_of_bonding": 3, "is_polar": false, "nearest_neighbours_Å": {"Ge–Se": 2.36, "Li–Se": 2.59, "Sr–Se": 3.25}, "neighbours": {"Li": "4 Se at 2.59 Å [LiSe₄, with angles of 94 and 149°]", "Sr": "8 Se (4 at 3.25 and 4 at 3.33 Å) [SrSe₈ triangular dodecahedron]", "Ge": "4 Se at 2.36 Å [GeSe₄ tetrahedron]", "Se": "1 Ge at 2.36 Å, 2 Li at 2.59 Å and 2 Sr at 3.25 and 3.33 Å"}, "lowest_mixture_of_other_formulas": [{"formula": "Li4GeSe4", "space_group": "P4_2/nmc", "share_of_atoms": 0.562, "formation_energy_eV_per_atom": -1.101, "structure_is_by_analogy": true}, {"formula": "Sr2GeSe4", "space_group": "Ama2", "share_of_atoms": 0.438, "formation_energy_eV_per_atom": -1.51, "structure_is_from": "the Materials Project"}], "energy_above_that_mixture_meV_per_atom": -26}, "notes_on_the_results": {"notes": ["Through its 4 Se, Li shares edges with 4 Sr, and corners with 4 Li (Li–Se–Li 142°) and 4 Ge. Through its 8 Se, Sr shares edges with 8 Li and 2 Ge, and corners with 8 Sr and 4 Ge. Through its 4 Se, Ge shares edges with 2 Sr, and corners with 8 Li and 4 Sr.", "The formation energy is relative to bcc Li, fcc Sr (ferromagnetic in r²SCAN, unlike the real metal; the moments lower that metal by about 8 meV per Sr atom), diamond Ge and trigonal Se.", "The relaxed crystal is itself among the listed phases, one from Alexandria.", "No moments survive from a start with parallel spins.", "The band gap is direct, at the zone-boundary point k = (0, 0, 1). Here k is in the reciprocal axes of the conventional cell."]}, "run_times": {"relaxation_and_ground_state": ["The learned potential PET-MAD, first guess at the structure, which DFT may not use (8 atoms): 10 s on 4 vCPUs (Intel Xeon).", "r²SCAN single point, 2 runs (8 atoms): 13 s (192 k-points) and 18 s (75 k-points, spin-polarised) on 4 vCPUs (Intel Xeon).", "r²SCAN relaxation (8 atoms, 75 k-points, 4 steps): 16 s on 4 vCPUs (Intel Xeon).", "r²SCAN single point with band energies, 2 runs (8 atoms, 75 k-points): 12 s (bands at 10 k-points) and 24 s (bands at 59 k-points) on 4 vCPUs (Intel Xeon).", "Together these used 6.2 vCPU-minutes."]}}